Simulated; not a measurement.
{"material": "an amorphous solid of 22.8% PbO, 5.8% Bi₂O₃, 13.0% Al₂O₃, 58.5% SiO₂ by moles", "nominal_atomic_percent": {"Al": 8.25, "Bi": 3.66, "O": 62.27, "Pb": 7.23, "Si": 18.59}, "how_its_cells_were_made": "The learned potential PET-MAD-S 1.6 cooled 6 melts of about 100 atoms (starting temperature 3800 to 4400 K) at 83 to 97 K/ps, with its pressure corrected to DFT's, to 45% of their starting temperature, and then to 300 K in a few ps. VASP, in r²SCAN+rVV10 without spin, then relaxed each glass's atoms and volume at 0 K. Springs kept the hot anions from pairing. So fast a quench leaves more disorder than a real glass has, and the composition may really crystallise or unmix.", "cell": "Number 3 of 6. One cell's values scatter about the glass's.", "atoms_in_the_cell": {"Al": 9, "Bi": 3, "O": 64, "Pb": 8, "Si": 19}, "structure": {"method": "A learned potential's quench, last relaxed in r²SCAN+rVV10 by our DFT code.", "cubic_cell_side_angstrom": 11.563, "positions_angstrom": {"Al": [[9.89, 8.08, 9.97], [11.16, 2.87, 5.13], [4.15, 10.85, 1.18], [4.11, 0.3, 6.43], [2.3, 0.95, 8.69], [2.5, 6.99, 7.6], [10.81, 0.25, 6.64], [4.38, 4.27, 2.71], [10.81, 1.76, 0.9]], "Bi": [[9.63, 7.75, 1.84], [8.93, 4.56, 10.82], [7.21, 8.46, 7.51]], "O": [[9.84, 9.77, 1.32], [5.53, 5.45, 9.2], [8.75, 7.72, 11.25], [4.22, 8.05, 4.51], [2.13, 6.9, 0.53], [1.58, 8.45, 7.37], [0.49, 10.66, 6.5], [3.98, 5.09, 1.24], [1.06, 5.0, 1.92], [2.27, 9.24, 3.17], [7.49, 4.97, 4.78], [5.1, 2.94, 8.72], [5.75, 6.6, 5.96], [8.64, 8.76, 5.61], [7.61, 3.68, 9.34], [3.98, 9.76, 11.45], [6.3, 7.96, 9.49], [7.35, 4.53, 0.65], [9.66, 3.67, 5.14], [2.83, 0.36, 1.62], [1.92, 10.8, 8.64], [8.3, 3.41, 2.84], [11.01, 6.71, 0.64], [3.18, 10.38, 6.36], [11.08, 0.27, 0.03], [1.51, 5.7, 8.24], [3.69, 1.02, 9.77], [9.11, 8.53, 8.41], [10.83, 6.72, 9.26], [4.67, 10.07, 2.71], [0.22, 10.81, 3.34], [5.36, 0.48, 7.71], [2.94, 3.2, 2.78], [10.2, 1.27, 2.48], [9.95, 2.98, 0.03], [7.47, 10.85, 11.53], [10.52, 1.58, 7.75], [2.9, 1.43, 7.09], [0.83, 5.09, 10.76], [9.22, 10.85, 4.01], [7.45, 2.23, 5.04], [6.99, 10.9, 5.5], [0.75, 3.37, 3.98], [10.92, 9.41, 10.43], [10.9, 1.07, 5.0], [4.57, 6.96, 11.11], [4.13, 7.61, 2.02], [3.81, 7.42, 8.66], [10.98, 4.14, 8.76], [11.41, 8.16, 3.04], [8.02, 6.47, 7.04], [5.73, 3.23, 2.38], [7.44, 1.88, 0.84], [6.38, 1.12, 10.04], [0.82, 9.71, 1.01], [6.47, 4.28, 7.05], [4.39, 5.31, 4.1], [3.13, 6.26, 6.15], [4.48, 0.94, 4.86], [5.25, 0.59, 0.78], [0.86, 2.44, 1.42], [1.17, 2.19, 9.08], [0.56, 3.16, 6.61], [9.24, 11.1, 6.65]], "Pb": [[10.29, 7.48, 6.74], [2.23, 9.04, 10.44], [2.81, 3.54, 6.18], [2.43, 0.68, 3.75], [6.34, 0.61, 3.66], [3.26, 2.17, 0.39], [7.7, 1.36, 7.13], [6.74, 8.79, 0.17]], "Si": [[6.97, 5.55, 6.18], [3.71, 6.6, 0.85], [0.01, 2.75, 8.13], [1.34, 3.53, 2.5], [0.83, 5.92, 0.6], [8.5, 10.35, 5.39], [0.29, 5.46, 9.26], [6.69, 0.67, 0.03], [8.22, 3.53, 4.44], [0.75, 9.4, 2.63], [1.82, 10.04, 7.18], [5.04, 6.94, 9.57], [10.49, 0.2, 3.6], [10.96, 10.26, 0.24], [4.34, 6.55, 5.12], [3.83, 8.75, 3.12], [7.18, 3.28, 1.64], [5.12, 1.35, 9.08], [6.24, 4.11, 8.67]]}}, "density": {"method": "The volume that VASP's r²SCAN+rVV10 gave after the learned potential's quench.", "known_error": "It was 4% from the measured density (root mean square) in 45 oxide glasses and dense films.", "g_per_cm3": 4.39}, "thermal_conductivity": {"method": "Calculated by the harmonic theory of Allen and Feldman, in r²SCAN+rVV10 without spin, by our plane-wave PAW DFT code. That relaxed the cell's atoms again at its volume, to 0.003 eV/Å, and found its force constants by perturbation theory, at 500 eV and Γ. They were interpolated to 4×4×4 wavevectors, with the long-ranged forces of the Born charges. A mode's diffusivity sums its couplings to the others by the heat flux, and we gave that sum's delta function a Gaussian's standard deviation of 1.3 meV, which is four spacings of the lower half of the modes. The modes have Bose–Einstein statistics, and the structure is frozen at every temperature. Anharmonicity, the long free paths of sound waves, any electrons' heat and a film's interfaces are left out.", "known_error": "It usually reads low, and it failed its check on films. For about 55 bulk oxide glasses at room temperature, it gave a median 0.8 of the measured value, and 0.65 to 1.1 for eight in ten. About a quarter of those were measured as diffusivities, which we multiplied by our own heat capacities. For 19 oxide and nitride films the median was 0.8 too, but that range was 0.5 to 1.6, and it predicted the changes between one laboratory's films no better than assuming none. In–Zn and In–Ga–Zn oxides read 0.45 to 0.75, and no oxide of Hf or Zr could be checked. Other temperatures are nearly unchecked, and the cold values can be much lower still, as Si₃N₄'s was at 100 K.", "cautions": ["Some of these results are doubtful; see the notes after them."], "at_300_k_w_per_m_k": 0.606, "along_x_y_and_z_at_300_k_w_per_m_k": [0.531, 0.627, 0.659], "by_temperature_w_per_m_k": {"100 K": 0.312, "150 K": 0.424, "200 K": 0.504, "250 K": 0.562, "300 K": 0.606, "400 K": 0.664, "500 K": 0.7, "600 K": 0.723}, "notes_on_the_results": {"cautions": ["In this cell, some interpolated modes away from Γ are imaginary, and are left out."]}}, "dielectric_response": {"method": "Perturbation theory in r²SCAN+rVV10 by our DFT code, on a shifted 2×2×2 mesh, with the ions' part from the harmonic modes at Γ. One soft mode can dominate that part in a cell.", "known_error": "These weren't themselves checked against measurements. In 356 oxide cells both constants were a median 2% above those of a method in VASP, whose static constant erred by about 25% against measured oxides. That one was 1.6 to 1.8 times too high for five of nine films with much La or Zr, and only 0.4 to 0.6 of the four highest measured constants, those of Nb₂O₅, SrTa₂O₆, LaLuO₃ and a bismuth borate.", "electronic_dielectric_constant": 2.92, "static_dielectric_constant": 11.4, "mean_born_charges_e": {"Al": 2.71, "Bi": 3.3, "O": -1.86, "Pb": 2.78, "Si": 3.28}}, "run_times": ["r²SCAN+rVV10 relaxation, perturbation theory with a field and Allen–Feldman sums in our DFT code (103 atoms): 644 s on 16 vCPUs (AMD EPYC)."]}